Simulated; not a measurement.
{"reaction": "BMe2(SMe) → BMe2 + SMe", "what": "Loss of SMe from (methanethiolato)dimethylborane as a radical, in the gas", "ligands": {"Me": "methyl", "SMe": "methanethiolato"}, "about": "Each species is calculated as one uncharged molecule in vacuum, in its lowest form found, whatever its form in a real solid, liquid or vapour. Molecules are chosen to fill series, and some have never been made.", "series": ["Loss of SMe from MMe2(SMe) as a radical, in the gas", "Loss of X from BMe2X as a radical, in the gas", "Loss of SMe from B(SMe)Z2 as a radical, in the gas"], "method": {"program": "The DFT code, in Gaussian basis sets, with all electrons and scalar relativity (X2C).", "structures": "Shapes, conformers and spins were searched with the learned potential OrbMol-v2. The lowest few of each spin were then relaxed in PBE0-D3(BJ), which also gave the harmonic vibrations. That used x2c-TZVPPall on C and H, and the energies' basis on other atoms.", "energies": "Single points on those structures, each with a search for lower electronic states, in x2c-TZVPPall (quadruple zeta from K on) with added diffuse functions, and with no counterpoise correction. Open shells are unrestricted, and so is a singlet where that lowers it. Each species has the spin that is lowest in ωB97M-V, which is the main method. ωB97M(2) is a double hybrid.", "CCSD(T)": "On restricted Hartree–Fock orbitals, in x2c-TZVPPall, plus MP2's change on going to x2c-QZVPPall with added diffuse functions. Hf to Hg instead have cc-pwCVTZ-PP and cc-pwCVQZ-PP, with core potentials. The valence is correlated, with any shells just under it, and the rest is frozen. It isn't extrapolated to a complete basis.", "thermal_terms": "An ideal gas at 1 bar, of rigid rotors with PBE0-D3(BJ)'s unscaled harmonic vibrations. The entropy of modes under about 100 cm⁻¹ is damped by Grimme's formula. Only one conformer counts, so entropies and free energies of floppy molecules are rough. All the methods share these terms, and the spin–orbit shift.", "charges_and_bond_orders": "Intrinsic charges and spin populations come from the DFT code's own form of intrinsic atomic orbitals, and bond orders are Wiberg–Mayer indices in similar orbitals.", "spin_orbit_coupling": "Only degenerate radicals' first-order lowering is counted, from their PBE0 orbitals, or for a free atom from the DFT code's built-in PBE atom."}, "check_against_measurements": "This reaction counts as unchecked, as the check had too few cases like it. On 36 measured main-group bond enthalpies (nearly all to H, halogens or alkyls, and none of them to Ga or In), ωB97M-V is off by a mean of 10 kJ/mol (3.1%), and passes the marks that were set beforehand.", "check_of_the_search": "Of 139 random reactions that were searched again, with 2.5 times the effort and other random starts, 0 of 263 species and 2 of 32 saddles came out over 4 kJ/mol lower. The largest fall in a barrier was 41 kJ/mol (13%). The reaction enthalpies moved by a mean of 0.1 kJ/mol (0.04%). That leaves out 1 whose repeat hadn't ended.", "products_less_reactants": {"enthalpy_at_298_K_kJ_per_mol": {"ωB97M-V": 448.0, "PBE0-D3(BJ)": 434.8, "r²SCAN-D4": 424.0, "ωB97M(2)": 449.2, "CCSD(T)": 443.5}, "agreement": "The 5 values agree on its sign. They span 25 kJ/mol, or 6% of ωB97M-V's.", "its_parts_kJ_per_mol": {"ωB97M-V electronic energy": 465.9, "spin–orbit shift": -2.2, "PBE0-D3(BJ) zero-point energy": -19.3, "heating to 298 K": 3.7}, "PBE0-D3(BJ)_entropy_at_298_K_J_per_mol_K": 175, "ωB97M-V_Gibbs_energy_at_1_bar_kJ_per_mol": {"298 K": 396, "500 K": 359, "700 K": 323}, "D3(BJ)_dispersion's_part_of_PBE0's_value_kJ_per_mol": 10.3}, "the_broken_bond_in_PBE0-D3(BJ)": {"ligand": "SMe", "distances_Å": {"B–S": 1.787}, "bond_order": 1.37, "relaxed_force_constant_N_per_m": 324, "ligand's_intrinsic_charge_e": 0.07, "ligand's_Bader_charge_e": -0.62, "electronic_energy_to_part_the_unrelaxed_fragments_kJ_per_mol": 458, "their_relaxation_afterwards_kJ_per_mol": {"the rest": -5, "the ligand": -1}}, "ceilings_on_the_rate": {"method": "A rough ceiling, as no path was searched: the equilibrium constant, times the rate at which the two products would rejoin if every collision of hard spheres 5 Å across did so, and at most kT/h. A barrier to rejoining, a change of spin or the need to line up makes the real rate lower, perhaps by powers of ten. It's the forward rate alone, in the high-pressure limit, so a small molecule at a reactor's pressure can be far slower, and a surface far faster. The rates aren't checked against measurements, and an error of 10 kJ/mol changes one 8-fold at 300 °C. The methods share their entropies, whose error can be tenfold too, and isn't in the spread.", "200 °C": {"log10_of_the_rate_per_s": {"ωB97M-V": -30.3, "PBE0-D3(BJ)": -28.8, "r²SCAN-D4": -27.6, "ωB97M(2)": -30.4, "CCSD(T)": -29.8}, "spread_across_methods_in_powers_of_ten": 2.8, "in_ωB97M-V": {"set_by": "the products' parting", "ΔH_kJ_per_mol": 448, "log10_of_the_prefactor_of_exp(−ΔH/RT)_per_s": 19.1}}, "300 °C": {"log10_of_the_rate_per_s": {"ωB97M-V": -21.7, "PBE0-D3(BJ)": -20.5, "r²SCAN-D4": -19.5, "ωB97M(2)": -21.8, "CCSD(T)": -21.3}, "spread_across_methods_in_powers_of_ten": 2.3, "in_ωB97M-V": {"set_by": "the products' parting", "ΔH_kJ_per_mol": 447, "log10_of_the_prefactor_of_exp(−ΔH/RT)_per_s": 19.1}}, "400 °C": {"log10_of_the_rate_per_s": {"ωB97M-V": -15.6, "PBE0-D3(BJ)": -14.6, "r²SCAN-D4": -13.8, "ωB97M(2)": -15.7, "CCSD(T)": -15.3}, "spread_across_methods_in_powers_of_ten": 2.0, "in_ωB97M-V": {"set_by": "the products' parting", "ΔH_kJ_per_mol": 447, "log10_of_the_prefactor_of_exp(−ΔH/RT)_per_s": 19.0}}}, "species": [{"species": "BMe2(SMe)", "name": "(methanethiolato)dimethylborane", "formula": "C3H9BS", "spin": "singlet", "starts_relaxed": {"by the learned potential": 24, "by DFT, until clearly higher": 1}, "in_PBE0-D3(BJ)": {"bonds_to_the_centre": [{"ligand": "Me", "count": 2, "distances_Å": {"B–C": 1.568}, "bond_order": 1.03, "relaxed_force_constant_N_per_m": 371, "ligand's_intrinsic_charge_e": -0.12}, {"ligand": "SMe", "count": 1, "distances_Å": {"B–S": 1.787}, "bond_order": 1.37, "relaxed_force_constant_N_per_m": 324, "ligand's_intrinsic_charge_e": 0.07}], "angles_degrees": {"C–B–C": [122], "C–B–S": [116, 122]}, "centre's_charge_e": {"intrinsic": 0.17, "Bader": 1.92}, "dipole_moment_D": 1.48, "highest_filled_level_eV": -7.24, "orbital_gap_eV": 6.97, "zero_point_energy_kJ_per_mol": 305.9, "entropy_at_298_K_J_per_mol_K": 361, "strongest_harmonic_infrared_bands_[cm⁻¹,km/mol]": [[1118, 157], [1164, 38], [1322, 26], [1331, 73], [3127, 39]], "atoms_Å": "B 0.000 0.000 0.000; C 1.074 -0.652 -0.938; H 2.076 -0.376 -0.592; H 0.992 -0.388 -1.993; H 1.024 -1.743 -0.851; C -0.047 -0.284 1.543; H 0.767 -0.930 1.877; H -0.006 0.642 2.125; H -0.991 -0.766 1.820; C -2.266 1.670 0.521; S -1.176 1.084 -0.796; H -2.772 0.837 1.006; H -3.011 2.319 0.063; H -1.708 2.240 1.262"}}, {"species": "BMe2", "name": "dimethylboron", "formula": "C2H6B", "spin": "doublet", "⟨S²⟩_in_ωB97M-V": 0.751, "starts_relaxed": {"by the learned potential": 16, "by DFT, until clearly higher": 1}, "in_PBE0-D3(BJ)": {"bonds_to_the_centre": [{"ligand": "Me", "count": 2, "distances_Å": {"B–C": 1.544}, "bond_order": 1.09, "relaxed_force_constant_N_per_m": 382, "ligand's_intrinsic_charge_e": -0.12}], "angles_degrees": {"C–B–C": [129]}, "centre's_charge_e": {"intrinsic": 0.25, "Bader": 1.37}, "centre's_intrinsic_spin_population": 0.91, "dipole_moment_D": 1.06, "highest_filled_level_eV": -4.94, "orbital_gap_eV": 4.09, "zero_point_energy_kJ_per_mol": 193.3, "entropy_at_298_K_J_per_mol_K": 291, "strongest_harmonic_infrared_bands_[cm⁻¹,km/mol]": [[1009, 20], [1174, 29], [1328, 125], [1450, 16], [3056, 39]], "atoms_Å": "B 0.000 0.000 0.000; C -0.591 -1.391 -0.316; H -1.678 -1.278 -0.183; H -0.285 -2.186 0.365; H -0.435 -1.714 -1.353; C 0.295 1.178 -0.953; H -0.325 1.179 -1.859; H 1.333 1.023 -1.287; H 0.269 2.165 -0.491"}}, {"species": "SMe", "name": "methanethiyl radical", "formula": "CH3S", "smiles": "C[S]", "spin": "doublet", "⟨S²⟩_in_ωB97M-V": 0.753}], "run_times": ["search over shapes, conformers and spins, with the learned potential OrbMol-v2, 3 runs (5 to 14 atoms): 11 to 52 s each on 4 vCPUs (AMD EPYC, Intel Xeon).", "PBE0-D3(BJ) relaxations and vibrations, in the DFT code, 3 runs (5 to 14 atoms): 32 to 59 s each on 4 vCPUs (AMD EPYC).", "single points in four functionals, with PBE0's charges and bond orders, in the DFT code, 3 runs (5 to 14 atoms): 24 to 79 s each on 4 vCPUs (AMD EPYC).", "CCSD(T) in a triple-zeta basis, and MP2 in a quadruple-zeta one, in the DFT code (14 atoms): 37 s on 16 vCPUs (AMD EPYC).", "CCSD(T) in a triple-zeta basis, and MP2 in a quadruple-zeta one, in the DFT code (9 atoms): 32 s on 8 vCPUs (AMD EPYC).", "CCSD(T) in a triple-zeta basis, and MP2 in a quadruple-zeta one, in the DFT code (5 atoms): 15 s on 4 vCPUs (AMD EPYC).", "PBE0-D3(BJ) single points of the two unrelaxed fragments, in the DFT code (9 atoms): 7 s on 4 vCPUs (AMD EPYC)."]}